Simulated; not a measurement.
{"formula": "Zn2InSbO6", "space_group": "C2/c", "property": "effective masses", "method": {"name": "r²SCAN without spin–orbit coupling or phonons, as the bare bands' conductivity masses, averaged over each edge's carriers at 300 K", "program": "The DFT code and BoltzTraP2 26.3.1"}, "notes": ["A carrier's mass is the harmonic mean over directions.", "The distance to the next band is the least at one k-point, among the states within 0.1 eV of the edge.", "Coordinates of k are in the reciprocal axes of the conventional cell.", "The remaining notes are on the crystal's structure and ground state.", "The gap of an oxide of Zn, Cd, In or tetravalent Sn in r²SCAN is often half the real one."], "caution": "Some of these results are doubtful; see the notes after them.", "structure": {"cell": {"a": 10.966, "b": 9.045, "c": 5.842, "beta": 112.13}, "sites": [["Zn", "8f", 0.2037, 0.0707, 0.1491], ["In", "4e", 0, 0.4015, 0.25], ["Sb", "4e", 0, 0.7665, 0.25], ["O", "8f", 0.0919, 0.2457, 0.1104], ["O", "8f", 0.1054, 0.4092, 0.6771], ["O", "8f", 0.1405, 0.0907, 0.7842]], "relaxed_in": "r²SCAN", "starting_structure": "a calculated one from the Alexandria database"}, "values": {"electron_mass_mₑ": 0.27, "electron_masses_by_direction_mₑ": {"along b": 0.26, "along [10−1]": 0.26, "at 21° from the normal to the ab plane": 0.28}, "electron_density_of_states_mass_mₑ": 0.26, "effective_density_of_conduction_states_at_300_K_per_cm3": 3.4e+18, "conduction_bottom_at": "Γ", "distance_to_the_next_conduction_band_eV": 2.93, "hole_mass_mₑ": 2.7, "hole_masses_by_direction_mₑ": {"along b": 1.4, "at 3° from the normal to the ab plane": 3.5, "at 3° from a": 8.8}, "hole_density_of_states_mass_mₑ": 3.4, "effective_density_of_valence_states_at_300_K_per_cm3": 1.5e+20, "valence_top_at": "zone-boundary point k = (1, 0, 0)", "distance_to_the_next_valence_band_eV": 0.0}, "ground_state": {"method": "r²SCAN", "program": "dft", "energy_above_hull_meV_per_atom": 91, "magnetic_order": "none"}, "notes_on_the_results": {"notes": ["The gap of these bands, 1.72 eV, is well under HSE06's with spin–orbit coupling, 2.88, so a light band's mass is probably too light."], "on_the_method": {"known_error": "These bands' gap is far from HSE06's, which our tests don't cover, and a light band's mass can then be off by a factor of two or more."}}, "run_times": {"this_property": ["r²SCAN single point with band energies, 6 runs (20 atoms, 36 k-points): from 11 s (bands at 60 k-points) to 20 s (bands at 320 k-points) on 16 vCPUs (AMD EPYC), summing to 99 s.", "BoltzTraP2, band interpolation and Boltzmann transport (20 atoms, 6 bands, 704 irreducible k-points): 34 s on 4 vCPUs (AMD EPYC).", "Together these used 29 vCPU-minutes."]}}